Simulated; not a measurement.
{"material": "amorphous Hf₈₀Al₁₁Zr₉ oxynitride with 19% N", "nominal_atomic_percent": {"Al": 3.96, "Hf": 28.82, "N": 12.16, "O": 51.82, "Zr": 3.24}, "how_its_cells_were_made": "The learned potential PET-MAD-S 1.6 cooled 6 melts of about 99 atoms (starting temperature 4400 to 4500 K) at 97 to 290 K/ps, with its pressure corrected to DFT's, to 45% of their starting temperature, and then to 300 K in a few ps. VASP, in r²SCAN+rVV10 without spin, then relaxed each glass's atoms and volume at 0 K. Springs kept the hot anions from pairing. So fast a quench leaves more disorder than a real glass has, and the composition may really crystallise or unmix.", "cells": 6, "density": {"method": "The volume that VASP's r²SCAN+rVV10 gave after the learned potential's quench.", "known_error": "It was 4% from the measured density (root mean square) in 45 oxide glasses and dense films.", "g_per_cm3": 8.76}, "thermal_conductivity": {"method": "Calculated by the harmonic theory of Allen and Feldman, in r²SCAN+rVV10 without spin, by our plane-wave PAW DFT code. That relaxed each cell's atoms again at its volume, to 0.003 eV/Å, and found its force constants by perturbation theory, at 500 eV and Γ. They were interpolated to 4×4×4 wavevectors, with the long-ranged forces of the Born charges. A mode's diffusivity sums its couplings to the others by the heat flux, and we gave that sum's delta function a Gaussian's standard deviation of 1.2 meV, which is four spacings of the lower half of the modes. The modes have Bose–Einstein statistics, and the structure is frozen at every temperature. Anharmonicity, the long free paths of sound waves, any electrons' heat and a film's interfaces are left out.", "known_error": "It usually reads low, and it failed its check on films. For about 55 bulk oxide glasses at room temperature, it gave a median 0.8 of the measured value, and 0.65 to 1.1 for eight in ten. About a quarter of those were measured as diffusivities, which we multiplied by our own heat capacities. For 19 oxide and nitride films the median was 0.8 too, but that range was 0.5 to 1.6, and it predicted the changes between one laboratory's films no better than assuming none. In–Zn and In–Ga–Zn oxides read 0.45 to 0.75, and no oxide of Hf or Zr could be checked. Other temperatures are nearly unchecked, and the cold values can be much lower still, as Si₃N₄'s was at 100 K.", "numerical_tests": "In tests on three to fourteen oxide cells each, other k-points, a higher cutoff or HSE06 moved the value at 300 K by under 2%. Twice the atoms moved Al₂O₃'s by 2%, and SiO₂'s by −1 ± 8%. VASP's force constants, with our own sum, agreed within 3% in two cells.", "at_300_k_w_per_m_k": 0.818, "its_standard_error_over_the_cells": 0.01, "by_cell_at_300_k_w_per_m_k": {"1": 0.793, "2": 0.86, "3": 0.784, "4": 0.792, "5": 0.829, "6": 0.847}, "thermal_diffusivity_at_300_k_mm2_per_s": 0.328, "by_temperature_w_per_m_k": {"100 K": 0.389, "150 K": 0.541, "200 K": 0.662, "250 K": 0.752, "300 K": 0.818, "400 K": 0.901, "500 K": 0.948, "600 K": 0.977}}, "minimum_thermal_conductivity": {"method": "Cahill and Pohl's formula, for comparison, with the speeds of sound from Voigt's averages of VASP's r²SCAN+rVV10 elastic constants. For those a learned potential proposed how the ions follow a strain.", "known_error": "For about 75 oxides and nitrides, the value at 300 K was a median 1.0 times the measured one, and 0.7 to 1.6 for eight in ten. Such cells' Young's moduli average about a fifth under the measured ones, so the speeds are probably a tenth low.", "longitudinal_and_transverse_speeds_km_per_s": [5.02, 2.63], "at_300_k_w_per_m_k": 0.95, "at_high_temperature_w_per_m_k": 1.1}, "thermodynamics": {"method": "Our harmonic sums over the same r²SCAN+rVV10 modes of our DFT code, at constant volume.", "known_error": "They weren't checked against measurements. They leave out anharmonicity, expansion, the glass transition and the configurational entropy.", "heat_capacity_j_per_g_k": {"100 K": 0.117, "150 K": 0.175, "200 K": 0.222, "250 K": 0.258, "300 K": 0.285, "400 K": 0.319, "500 K": 0.338, "600 K": 0.35}, "vibrational_entropy_at_300_k_j_per_k_and_mole_of_atoms": 19.6, "zero_point_energy_mev_per_atom": 69.9}, "vibrations": {"method": "Our sums over the same harmonic r²SCAN+rVV10 modes and Allen–Feldman diffusivities of our DFT code, with the cells pooled. A participation ratio is 1 where all atoms share a mode's energy equally.", "known_error": "They weren't checked against measurements. In four cells of various glasses, VASP's wavenumbers agreed within about 5 cm⁻¹ (root mean square). So small a cell describes the lowest band poorly, and overstates a localised mode's participation ratio.", "columns": ["per cent of the modes", "their mean diffusivity in mm²/s", "per cent of the conductivity at 300 K", "their mean participation ratio at Γ", "per cent of the infrared intensity at Γ, by the Born charges of every cell"], "by_wavenumber_per_cm": {"0 to 50": [1.5, 0.849, 5.3, 0.11, 0.1], "50 to 100": [7.9, 0.459, 14.7, 0.22, 0.8], "100 to 150": [10.4, 0.377, 15.5, 0.24, 1.1], "150 to 200": [8.6, 0.327, 10.9, 0.3, 2.6], "200 to 250": [7.5, 0.241, 6.7, 0.32, 4.6], "250 to 300": [6.3, 0.238, 5.3, 0.31, 10.6], "300 to 350": [6.5, 0.282, 6.1, 0.33, 15.2], "350 to 400": [6.8, 0.305, 6.5, 0.33, 11.5], "400 to 450": [6.9, 0.325, 6.5, 0.33, 12.9], "450 to 500": [7.2, 0.314, 6.1, 0.33, 11.1], "500 to 550": [6.5, 0.299, 4.8, 0.32, 8.7], "550 to 600": [5.9, 0.279, 3.7, 0.29, 6.9], "600 to 650": [4.3, 0.278, 2.4, 0.27, 4.4], "650 to 700": [3.9, 0.3, 2.2, 0.27, 2.6], "700 to 750": [3.8, 0.289, 1.8, 0.26, 2.5], "750 to 800": [3.1, 0.209, 0.9, 0.18, 2.0], "800 to 850": [2.0, 0.126, 0.3, 0.09, 1.5], "850 to 900": [0.9, 0.094, 0.1, 0.05, 1.0]}}, "dielectric_response": {"method": "Perturbation theory in r²SCAN+rVV10 by our DFT code, on a shifted 2×2×2 mesh, with the ions' part from the harmonic modes at Γ. One soft mode can dominate that part in a cell, so these are medians over every cell.", "known_error": "These weren't themselves checked against measurements. In 356 oxide cells both constants were a median 2% above those of a method in VASP, whose static constant erred by about 25% against measured oxides. That one was 1.6 to 1.8 times too high for five of nine films with much La or Zr, and only 0.4 to 0.6 of the four highest measured constants, those of Nb₂O₅, SrTa₂O₆, LaLuO₃ and a bismuth borate.", "electronic_dielectric_constant": 4.82, "static_dielectric_constant": 21.2, "mean_born_charges_e": {"Al": 3.04, "Hf": 4.89, "N": -3.1, "O": -2.53, "Zr": 5.04}}, "notes_on_the_results": {"remarks": ["1 of the 6 melts showed Bragg peaks at first, and ended amorphous only when cooled again, faster."]}, "run_times": ["r²SCAN+rVV10 relaxation, perturbation theory with a field and Allen–Feldman sums in our DFT code, 6 runs (97 to 100 atoms): 779 to 936 s each on 16 vCPUs (AMD EPYC)."]}